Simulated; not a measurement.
{"film": "amorphous In–Ga–Zn oxide (In:Ga:Zn = 1:3:2)", "defect": "one H in an oxygen vacancy", "method": "Plane-wave PAW DFT in VASP 6.6.1, with the potentials In_d, Ga_d_GW, Zn, O and H, at 450 eV, in a periodic amorphous cell of about 72 metal atoms, made self-consistent at the one k-point (¼, ¼, ¼). Each run begins with a rough one in PBEsol, which in a charged cell gives a BRMIX warning, as it starts from neutral atoms. Every run is a single point at a structure that r²SCAN relaxed in our DFT code, in a cell that a learned potential had quenched. A defect's structure is a minimum from a search about one site. It needn't be the lowest there, nor its charge the stable one. The cell has one defect for about 100 O, and a uniform background cancels any charge. Its O are matched to the perfect film's by the least movement, which also names any vacant site, and a distance from the defect is from the nearest of that site and its H. r²SCAN and LAK are meta-GGAs, and HSE06 is a screened hybrid. A quadrupole coupling, as NMR sees it, is C_Q = eQV_zz/h, where V_zz is the largest principal value in size of the electric field gradient at the nucleus, with the atoms at rest and no spin. η is that tensor's asymmetry, from 0 to 1, and near 1 the sign of C_Q means little. Q is 2.85783 for ²H, −25.58 for ¹⁷O, 772 for ¹¹⁵In, 107 for ⁷¹Ga and 122 for ⁶⁷Zn, in mb (Pyykkö, Mol. Phys. 116, 1328, 2018), the last good to 8%. The cores are frozen, so their polarisation is left out. The atoms described are any H, any hydroxyl's O, the nearest metal to any H on metal and, where electrons are trapped, the nearby metal or pair of metals whose spheres gain most s electrons in r²SCAN. Beside an H, those must also match the metals that hold the electrons in our DFT code. If that leaves no O or no metal, the most changed one is added, which is that within 4 Å whose 1s level the defect moves most, up or down. In, Ga and Zn count as bonded to O within 2.65, 2.35 and 2.5 Å, and to H within 2.45, 2.2 and 2.25, and H to O within 1.3.", "film's_making": "The film is modelled by 8 cubic, periodic and stoichiometric cells of 168 atoms, with no surface and no hydrogen of their own. A learned potential cooled each from a melt, at 10 K/ps from 1,900 to 700 K, at no pressure. r²SCAN relaxed the cells to zero pressure, though a cube keeps a shear stress of about 1 GPa, and aged them: it put a vacancy (neutral, and +2) or a proton at each O, or a hydride beside each metal atom, relaxed, undid that and relaxed again, and kept any form that was over 0.04 eV lower with no O–O or metal–metal bond. A wider search can still find lower ones. A sputtered or ALD film isn't made so, and its structure may differ.", "known_errors": "Against PySCF's r²SCAN with all electrons in 11 small molecules, the gradients at In, Ga and Zn were on average 10 to 12% too small with the usual potentials, and 2 to 4% with semicore ones, which free the next s and p shells. With either they were about 4% too small at O, and 3% too large at H. In four cells of amorphous InGaZnO₄, semicore potentials raised In's by 10%, Ga's by 9% and Zn's by 4%. No value here is corrected for that. In five defects' cells with the usual potentials, a cutoff of 600 eV or four k-points moved an element's in r²SCAN by under 1% on average. No larger cell was tried, and no second code has repeated a film.", "lab_check": "Against seven measured couplings of Zn, Ga and O in crystalline oxides and hydroxides, r²SCAN's median miss was 20%, which misses our bar of 15%, LAK's 20% and HSE06's 18%. r²SCAN's were 20 to 26% too small at three Ga, 43% at the one Zn, and up to 17% too large at three O. With semicore potentials, which we tried afterwards, its median miss was 18%. We found none at In or H, or in a film.", "series": "Quadrupole couplings: single H atoms in oxygen vacancies in amorphous In–Ga–Zn oxide (In:Ga:Zn = 1:3:2)", "cell": {"name": "cell 3, site 119", "atoms_with_no_defect": "In12 Ga36 Zn24 O96", "side_Å": 12.78, "film's_density_g/cm³": 5.48}, "charge": "−1", "hydrogen_is": "H on metal", "metals_about_the_vacant_site_in_the_perfect_film": "InGaZn", "atoms_within_4_Å_of_the_defect_or_described_below,_by_their_numbers_in_this_cell,_xyz_in_Å": "the vacant site: -0.14 -1.54 1.42; H 167: 0.00 0.00 0.00; Zn 69: -0.39 -1.66 -0.07; Ga 46: 0.85 -2.67 1.94; Zn 57: 0.44 1.53 0.40; In 7: -1.87 -0.01 2.18; O 107: -2.68 -1.75 1.27; O 127: 2.51 0.25 -0.71; O 134: -1.93 -1.23 -1.29; Zn 52: 1.49 -0.72 -2.10; O 145: -0.59 1.61 2.12; O 74: -0.42 2.49 -1.19; O 165: -2.79 0.81 0.20; O 142: 1.11 -2.42 3.92; O 150: 2.59 -2.60 0.80; O 162: 0.74 -2.47 -1.55; Ga 14: -2.49 -3.53 1.73; O 132: -1.08 -0.24 4.13; Zn 64: -2.21 1.79 -1.43; O 113: 0.91 -4.52 1.92; Ga 44: 3.07 -0.78 0.68; Zn 66: -0.79 -2.30 4.52; O 146: -1.82 -3.53 3.41; O 154: -0.01 -0.20 -3.30; O 103: 2.02 2.50 0.86; O 137: 2.90 -0.33 2.43; Ga 19: -1.81 -0.58 -3.01; Ga 38: -3.52 -0.88 -0.22; Zn 56: 2.28 -3.57 -0.86; O 136: -1.84 -4.99 0.68; Ga 18: 3.24 2.16 -0.48; Zn 50: 1.70 -0.64 4.82", "about_this_form": ["This form is a minimum in r²SCAN, but not in HSE06. Relaxing it in HSE06 in our DFT code led to another structure, with a move of 0.6 Å. All values here, HSE06's included, are at r²SCAN's structure.", "Its H is bonded as at charge +1, and metals nearby trap the two further electrons. Except in Ga-rich films with no In, such forms nearly always lie over their site's form at +1 in HSE06, even with the Fermi level at the conduction edge."], "nuclei": [{"nucleus": "²H of atom 167", "is": "an H on metal", "neighbours_(and_how_many_O_each_metal_has)": "Zn at 1.64 Å (3 O), Zn at 1.71 Å (2 O); nearest O at 2.62 and 2.63 Å", "C_Q_MHz": {"r²SCAN": 0.088, "LAK": 0.09, "HSE06": 0.091}, "η": {"r²SCAN": 0.06, "LAK": 0.07, "HSE06": 0.07}}, {"nucleus": "¹⁷O of atom 137", "is": "the most changed O within 4 Å", "neighbours_(and_how_many_O_each_metal_has)": "Ga at 1.81 Å (4 O), Ga at 1.82 Å (4 O)", "from_the_defect_Å": 3.42, "in_the_perfect_film": "Ga at 1.83 Å (4 O), Ga at 1.84 Å (4 O)", "moved_from_there_Å": 0.31, "in_the_perfect_film_in_r²SCAN": {"C_Q_MHz": 4.41, "η": 0.77}, "C_Q_MHz": {"r²SCAN": 4.86, "LAK": 4.55, "HSE06": 5.02}, "η": {"r²SCAN": 0.82, "LAK": 0.83, "HSE06": 0.82}}, {"nucleus": "⁶⁷Zn of atom 57", "is": "the nearest metal to an H on metal", "neighbours": "O at 1.91, 2.01 and 2.05 Å; H at 1.64 Å; nearest metal Ga at 3.00 Å", "from_the_defect_Å": 1.64, "in_the_perfect_film": "O at 1.94, 1.96, 2.01 and 2.05 Å; nearest metal Ga at 3.01 Å", "moved_from_there_Å": 0.15, "in_the_perfect_film_in_r²SCAN": {"C_Q_MHz": 13.8, "η": 0.15}, "C_Q_MHz": {"r²SCAN": -23.2, "LAK": -23.5, "HSE06": -24.0}, "η": {"r²SCAN": 0.69, "LAK": 0.69, "HSE06": 0.66}}, {"nucleus": "⁷¹Ga of atom 46", "is": "a metal with a share of the trapped electrons", "neighbours": "O at 1.85, 2.01 and 2.08 Å; nearest metal Zn at 2.57 Å", "from_the_defect_Å": 1.59, "in_the_perfect_film": "O at 1.84, 1.84, 1.89 and 1.95 Å; nearest metal Ga at 2.93 Å", "moved_from_there_Å": 0.39, "s_electrons_gained_in_r²SCAN": 0.16, "in_the_perfect_film_in_r²SCAN": {"C_Q_MHz": 18.6, "η": 0.23}, "C_Q_MHz": {"r²SCAN": -29.0, "LAK": -30.3, "HSE06": -30.0}, "η": {"r²SCAN": 0.59, "LAK": 0.58, "HSE06": 0.59}}], "other_atoms_within_4_Å": {"columns": "the atom (and its neighbours), its distance from the defect in Å, C_Q in MHz in the perfect film in r²SCAN, the same here in r²SCAN, LAK and HSE06, and η here in r²SCAN", "rows": ["Zn 69 (2 O and 1 H, was 3 O) 1.51 51.8 -16.7 -17.6 -17.4 0.94", "In 7 (5 O, was 6 O) 2.44 -177 -203 -202 -215 0.50", "O 107 (InGa2) 2.55 5.20 5.37 5.18 5.57 0.68", "O 127 (Ga2Zn, was GaZn2) 2.62 4.56 5.66 5.38 5.81 0.15", "O 134 (Ga2Zn) 2.63 4.34 4.15 3.98 4.22 0.64", "Zn 52 (4 O) 2.67 -14.1 -12.0 -12.2 -12.4 0.60", "O 145 (InGaZn) 2.73 4.45 4.00 3.67 4.25 0.68", "O 74 (InGaZn2) 2.79 1.45 1.52 1.51 1.57 0.48", "O 165 (In2GaZn) 2.91 -2.26 2.49 2.35 2.58 0.82", "O 142 (InGaZn2) 2.93 -2.36 -2.27 -2.19 -2.33 0.67", "O 150 (Ga2Zn2) 2.99 -2.43 -1.82 -1.73 -1.82 0.64", "O 162 (GaZn3) 3.01 3.00 -3.47 -3.35 -3.61 0.75", "Ga 14 (4 O) 3.09 17.7 15.8 16.1 16.5 0.61", "O 132 (InGaZn, was InGa2Zn) 3.15 -2.63 -3.17 -3.06 -3.31 0.26", "Zn 64 (4 O) 3.18 18.7 20.1 20.3 20.4 0.69", "O 113 (In2Ga) 3.19 5.39 5.02 4.72 5.24 0.57", "Ga 44 (4 O) 3.24 18.8 -19.8 -19.8 -20.7 0.71", "Zn 66 (5 O) 3.26 18.9 18.2 18.6 18.5 0.80", "O 146 (GaZn2) 3.27 -3.58 -3.52 3.32 -3.70 1.00", "O 154 (Ga2Zn) 3.31 4.96 5.18 4.88 5.36 0.45", "O 103 (GaZn2) 3.33 5.02 5.49 5.13 5.67 0.52", "Ga 19 (4 O) 3.56 -7.8 -8.3 -8.2 -8.6 0.32", "Ga 38 (5 O) 3.63 -24.6 -23.3 -23.4 -24.3 0.60", "Zn 56 (4 O) 3.89 19.4 20.1 20.5 20.4 0.18", "O 136 (In2Ga2) 3.91 3.89 3.69 3.50 3.79 0.79", "Ga 18 (5 O, was 4 O) 3.92 20.5 8.9 9.0 9.2 0.91", "Zn 50 (4 O) 3.98 13.4 13.0 13.2 13.2 0.76"]}, "run_times": ["r²SCAN ground state, with core levels and field gradients, in VASP, 2 runs (168 atoms): 757 to 1,001 s each on 16 vCPUs (AMD EPYC, Intel Xeon).", "LAK ground state, with core levels and field gradients, in VASP (168 atoms): 1,015 s on 16 vCPUs (Intel Xeon).", "HSE06 ground state, with core levels and field gradients, in VASP (168 atoms): 3,162 s on 16 vCPUs (Intel Xeon)."]}